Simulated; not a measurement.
{"material": "TiAl on 6H-SiC(0001)", "family": "contacts to silicon carbide", "design": {"semiconductor": "6H-SiC", "face": "(0001)", "contact": "TiAl"}, "name": "TiAl on 6H-SiC(0001)", "semiconductor": "6H-SiC", "semiconductor_face": "(0001)", "contact": "TiAl", "contact_structure": "L1₀", "contact_space_group": "P4/mmm", "spin": "none, so any magnetic order is left out", "terminating_element": null, "segregated_element": null, "method": "Periodic cells of alternating semiconductor and contact, each with two interfaces and its own orientation of the contact, which takes the strain. The learned potential PET-MAD chose each cell's endings and arrangement. Our DFT code then relaxed all but the semiconductor's middle in r²SCAN (PAW, 480 eV). A barrier joins r²SCAN's Fermi level to the bulk's HSE06 band edges through the electrostatic potential in that middle, with spin–orbit coupling in the valence edge. It is the named face's, and the interface energy is the mean of that face's and the opposite one's. The interface energy is against the bulk semiconductor and the strained contact, whose strain energy is the learned potential's, at the chemical potentials given, which are in the middle of any range that is left free, and against the pure element for any added atoms. That with no reservoir has each cell at the potentials that favour it least, of those that the two crystals allow. A relaxation has settled once its forces are under 0.12 eV/Å and the next step promises under 0.03 eV, or once they are under 0.35 eV/Å and two steps have gained under 0.03 eV.", "check_against_measurements": {"summary": "This method failed its comparison with measurements on such contacts. Against 8 published barriers of cleanly laid or reacted contacts on bare 6H-SiC, it was 0.39 eV off (root mean square), and 0.18 eV too high on average. Seven more, on oxygen-covered 3C-SiC, were 0.71 eV too low. Over all 15, the difference between two contacts was 0.51 eV off, which is worse than the 0.41 eV of predicting none, and had the right sign in only 12 of 23 pairs that differ by 0.2 eV or more. Most compounds, and interface energies, are unchecked. The calculated gaps are 0.11 to 0.14 eV under the measured ones in Hara's thesis (Kyoto University). So these values are this method's, and aren't known to be a real contact's.", "properties": {}}, "notes": ["on this polar face the barrier is rough, as the potential's slope in the semiconductor's middle is followed in a straight line to the face", "every interface is clean and at 0 K; the search lets the outer 3 to 4 Å of each crystal mix, which for a reactive metal can take up most or all of the contact, as that may be only 11 Å thick", "the search is short and can miss the lowest arrangement, and the barriers have no image lowering or band bending", "the k-mesh is shifted to leave out the zone's centre, so states at a band's very edge aren't sampled; a negative barrier means that the Fermi level lies in the band, and its size is rough", "VASP supplied the band edges' small steps from the k-mesh to the true extrema, and the spin–orbit shift", "the search could add or remove outer atoms, so the element that meets the contact needn't be the one that usually ends this face"], "electron_barrier_eV": 0.65, "hole_barrier_eV": 2.26, "hse06_band_gap_eV": 2.91, "interface_energy_J_per_m2": 0.7, "interface_energy_with_no_reservoir_J_per_m2": 1.08, "values_are": "means over the cells", "cells_without_a_result": 0, "barrier_standard_error_eV": 0.19, "barrier_standard_error_is": "from the 0.27 eV by which such a contact's cells usually scatter", "chemical_potentials_against_the_elements_eV": {"Si": -0.36, "C": -0.36, "Ti": -0.45, "Al": -0.45}, "cells": [{"contact_face": "(001)", "contact_strains_percent": [-1.5, -5.2], "area_angstrom2": 73.8, "formula": "C81Al31Si80Ti38", "electron_barrier_eV": 0.64, "hole_barrier_eV": 2.27, "interface_energy_J_per_m2": 0.68, "rough_electron_barrier_at_the_opposite_face_eV": 0.55, "k_mesh": [6, 2, 1], "largest_force_eV_per_angstrom": 0.099, "relaxation_settled": true, "thickest_mixed_layer_angstrom": 0.8, "contact_atoms": 69, "contact_atoms_over_3.6_angstrom_from_the_semiconductors": 50, "structure_from_the_learned_potential": {"lattice_angstrom": [[0.0, 5.329, 0.0], [-13.845, -2.664, 0.0], [3.683, -0.056, 37.211]], "species": ["Al", "Al", "Al", "Al", "Al", "Al", "Al", "Al", "Al", "Al", "Ti", "Ti", "Ti", "Ti", "Ti", "Ti", "Ti", "Ti", "Ti", "C", "C", "C", "C", "C", "C", "C", "C", "C", "Si", "Si", "Si", "Si", "Si", "Si", "Si", "Si", "Al", "C", "C", "C", "C", "C", "C", "C", "C", "C", "Si", "Si", "Si", "Si", "Si", "Si", "Si", "Si", "Si", "C", "C", "C", "C", "C", "C", "C", "C", "C", "Si", "Si", "Si", "Si", "Si", "Si", "Si", "Si", "Si", "C", "C", "C", "C", "C", "C", "C", "C", "C", "Si", "Si", "Si", "Si", "Si", "Si", "Si", "Si", "Si", "C", "C", "C", "C", "C", "C", "C", "C", "C", "Si", "Si", "Si", "Si", "Si", "Si", "Si", "Si", "Si", "C", "C", "C", "C", "C", "C", "C", "C", "C", "Si", "Si", "Si", "Si", "Si", "Si", "Si", "Si", "Si", "C", "C", "C", "C", "C", "C", "C", "C", "C", "Si", "Si", "Si", "Si", "Si", "Si", "Si", "Si", "Si", "C", "C", "C", "C", "C", "C", "C", "C", "C", "Si", "Si", "Si", "Si", "Si", "Si", "Si", "Si", "Si", "C", "C", "C", "C", "C", "C", "C", "C", "C", "Si", "Si", "Si", "Si", "Si", "Si", "Si", "Si", "Si", "Ti", "Ti", "Ti", "Ti", "Ti", "Ti", "Ti", "Ti", "Ti", "Al", "Al", "Al", "Al", "Al", "Al", "Al", "Al", "Al", "Al", "Ti", "Ti", "Ti", "Ti", "Ti", "Ti", "Ti", "Ti", "Ti", "Ti", "Al", "Al", "Al", "Al", "Al", "Al", "Al", "Al", "Al", "Al", "Ti", "Ti", "Ti", "Ti", "Ti", "Ti", "Ti", "Ti", "Ti", "Ti"], "cartesian_positions_angstrom": [[-5.092, 1.355, -14.182], [-13.386, 1.354, -14.177], [-2.377, 1.384, -14.182], [-2.262, 4.046, -14.184], [-5.0, 4.051, -14.171], [-13.476, -1.279, -14.164], [-7.84, 1.346, -14.137], [-10.63, 1.344, -14.134], [-7.812, -1.284, -14.12], [-10.656, -1.285, -14.117], [-12.256, -0.017, -12.024], [-6.206, -0.017, -12.022], [-9.231, 0.031, -12.006], [-1.414, 2.657, -11.969], [-3.196, -0.007, -11.959], [-4.508, 2.667, -11.886], [-0.095, 0.002, -11.872], [-7.675, 2.674, -11.771], [-10.781, 2.672, -11.768], [-9.23, -1.698, -10.496], [-7.617, 0.861, -10.489], [-10.844, 0.858, -10.489], [-12.32, -1.785, -10.431], [-6.14, 3.545, -10.432], [-1.541, 0.886, -10.418], [-4.602, 0.885, -10.416], [-3.074, 3.551, -10.418], [-0.013, 3.549, -10.414], [-10.763, -0.86, -9.755], [-7.697, -0.858, -9.756], [-6.137, 1.755, -9.747], [-13.836, -0.885, -9.748], [-4.624, -0.885, -9.748], [-12.32, 1.753, -9.745], [-3.059, 1.771, -9.746], [-1.555, 4.435, -9.744], [-9.228, 1.754, -9.711], [-10.766, -0.89, -7.88], [-7.696, -0.889, -7.88], [-12.305, 1.777, -7.875], [-6.156, 1.777, -7.877], [-4.617, -0.889, -7.876], [-13.844, -0.89, -7.876], [-3.076, 1.776, -7.875], [-1.541, 4.44, -7.874], [-9.231, 1.776, -7.785], [-6.159, -0.002, -7.235], [-12.303, -0.001, -7.234], [-13.844, 2.663, -7.234], [-4.618, 2.663, -7.234], [-10.762, 2.664, -7.22], [-3.079, -0.001, -7.232], [-7.7, 2.664, -7.221], [-1.537, 2.663, -7.231], [-9.231, 0.005, -7.217], [-12.308, 0.001, -5.352], [-9.231, -0.011, -5.336], [-10.777, 2.669, -5.339], [-6.154, 0.002, -5.352], [-7.686, 2.668, -5.339], [-3.079, -0.0, -5.351], [-4.614, 2.664, -5.352], [-0.003, -0.001, -5.352], [-1.538, 2.664, -5.351], [0.001, 1.776, -4.717], [-10.771, -0.889, -4.71], [-12.307, 1.778, -4.714], [-7.69, -0.889, -4.711], [-9.231, 1.775, -4.719], [-4.617, 4.44, -4.717], [-6.154, 1.778, -4.714], [-1.54, 4.441, -4.716], [-3.076, 1.776, -4.716], [0.0, 1.776, -2.831], [-10.768, -0.888, -2.831], [-12.307, 1.776, -2.831], [-7.692, -0.888, -2.831], [-9.23, 1.776, -2.831], [-4.615, 4.441, -2.831], [-6.153, 1.776, -2.831], [-1.538, 4.441, -2.831], [-3.077, 1.776, -2.831], [-1.538, 0.888, -2.204], [-12.307, -1.776, -2.204], [0.0, 3.553, -2.204], [-9.23, -1.776, -2.204], [-10.768, 0.888, -2.204], [-6.153, 3.553, -2.204], [-7.692, 0.888, -2.204], [-3.077, 3.553, -2.204], [-4.615, 0.888, -2.204], [-1.538, 0.888, -0.317], [-12.307, -1.776, -0.317], [0.0, 3.553, -0.317], [-9.23, -1.776, -0.317], [-10.768, 0.888, -0.317], [-6.153, 3.553, -0.317], [-7.692, 0.888, -0.317], [-3.077, 3.553, -0.317], [-4.615, 0.888, -0.317], [-12.307, 0.0, 0.314], [-9.23, 0.0, 0.314], [-10.768, 2.664, 0.314], [-6.153, 0.0, 0.314], [-7.692, 2.664, 0.314], [-3.077, 0.0, 0.314], [-4.615, 2.664, 0.314], [0.0, 0.0, 0.314], [-1.538, 2.664, 0.314], [-12.307, 0.0, 2.206], [-9.23, 0.0, 2.206], [-10.768, 2.664, 2.206], [-6.153, 0.0, 2.206], [-7.692, 2.664, 2.206], [-3.077, 0.0, 2.206], [-4.615, 2.664, 2.206], [0.0, 0.0, 2.206], [-1.538, 2.664, 2.206], [-1.538, 0.888, 2.831], [-12.307, -1.776, 2.831], [0.0, 3.553, 2.831], [-9.23, -1.776, 2.831], [-10.768, 0.888, 2.831], [-6.153, 3.553, 2.831], [-7.692, 0.888, 2.831], [-3.077, 3.553, 2.831], [-4.615, 0.888, 2.831], [-1.538, 0.89, 4.726], [-12.307, -1.774, 4.726], [0.0, 3.554, 4.724], [-9.23, -1.775, 4.726], [-10.768, 0.888, 4.724], [-6.154, 3.553, 4.725], [-7.692, 0.889, 4.725], [-3.078, 3.554, 4.724], [-4.615, 0.89, 4.726], [-0.0, 1.779, 5.345], [-10.768, -0.887, 5.345], [-12.306, 1.777, 5.341], [-7.692, -0.887, 5.344], [-9.231, 1.777, 5.343], [-4.616, 4.441, 5.343], [-6.154, 1.777, 5.344], [-1.539, 4.44, 5.341], [-3.077, 1.778, 5.344], [-1.537, 4.441, 7.24], [-12.307, 1.776, 7.24], [-4.612, 4.44, 7.243], [-9.232, 1.776, 7.244], [-7.687, -0.888, 7.246], [-6.156, 1.777, 7.246], [-3.078, 1.778, 7.246], [-13.845, -0.885, 7.247], [-10.765, -0.886, 7.247], [-13.845, 2.665, 7.852], [-3.074, 0.001, 7.855], [-10.772, 2.666, 7.856], [-6.147, 0.0, 7.86], [-7.697, 2.665, 7.861], [-9.224, 0.001, 7.864], [-4.62, 2.665, 7.865], [-12.304, 0.002, 7.866], [-1.541, 2.667, 7.867], [-0.004, 5.331, 9.758], [-3.072, 0.001, 9.762], [-10.781, 2.665, 9.763], [-6.141, -0.002, 9.768], [-7.711, 2.662, 9.77], [-9.217, -0.002, 9.773], [-12.301, 0.002, 9.774], [-4.634, 2.664, 9.775], [-1.548, 2.668, 9.774], [-13.846, -0.895, 10.361], [-9.255, 1.776, 10.366], [-1.534, 4.454, 10.365], [-12.318, 1.788, 10.365], [-4.596, 4.443, 10.366], [-7.667, -0.894, 10.367], [-6.182, 1.769, 10.367], [-3.097, 1.768, 10.368], [-10.75, -0.897, 10.368], [-1.571, 2.663, 12.228], [-12.255, -0.001, 12.232], [-4.743, 2.665, 12.276], [-9.086, 0.001, 12.287], [-7.846, 2.67, 12.328], [-5.996, 0.006, 12.338], [-10.867, 2.675, 12.377], [-2.985, 0.009, 12.383], [-0.005, 0.008, 12.392], [-6.975, 1.296, 14.56], [-6.905, 3.963, 14.561], [-9.669, -1.377, 14.571], [-4.209, 1.288, 14.572], [-12.459, -1.372, 14.572], [-1.42, 1.292, 14.572], [-9.724, 1.322, 14.576], [-4.158, 3.991, 14.58], [-1.404, 4.008, 14.58], [-12.479, 1.343, 14.58], [-0.02, 2.646, 16.69], [-2.772, 2.644, 16.702], [-5.516, 2.639, 16.701], [-8.268, 2.639, 16.69], [-11.053, 2.644, 16.675], [-0.015, 5.312, 16.667], [-2.818, -0.02, 16.676], [-5.6, -0.026, 16.69], [-8.357, -0.026, 16.697], [-11.11, -0.022, 16.698], [-12.476, -1.354, 18.79], [-1.407, 1.307, 18.799], [-4.174, 1.303, 18.822], [-6.934, 1.303, 18.826], [-9.698, 1.308, 18.807], [-12.474, 1.315, 18.79], [-1.405, 3.982, 18.8], [-4.173, 3.978, 18.822], [-6.933, 3.975, 18.826], [-9.699, -1.354, 18.807], [-0.057, 2.644, 20.892], [-2.807, 2.64, 20.919], [-5.552, 2.639, 20.952], [-8.299, 2.639, 20.928], [-11.05, 2.643, 20.896], [0.035, 5.308, 20.907], [-2.752, -0.025, 20.953], [-5.551, -0.027, 20.976], [-8.352, -0.027, 20.96], [-11.142, -0.021, 20.912]]}, "structure_relaxed_in_r2scan": {"lattice_angstrom": [[0.0, 5.329, 0.0], [-13.845, -2.664, 0.0], [3.703, -0.06, 37.072]], "species": ["Al", "Al", "Al", "Al", "Al", "Al", "Al", "Al", "Al", "Al", "Ti", "Ti", "Ti", "Ti", "Ti", "Ti", "Ti", "Ti", "Ti", "C", "C", "C", "C", "C", "C", "C", "C", "C", "Si", "Si", "Si", "Si", "Si", "Si", "Si", "Si", "Al", "C", "C", "C", "C", "C", "C", "C", "C", "C", "Si", "Si", "Si", "Si", "Si", "Si", "Si", "Si", "Si", "C", "C", "C", "C", "C", "C", "C", "C", "C", "Si", "Si", "Si", "Si", "Si", "Si", "Si", "Si", "Si", "C", "C", "C", "C", "C", "C", "C", "C", "C", "Si", "Si", "Si", "Si", "Si", "Si", "Si", "Si", "Si", "C", "C", "C", "C", "C", "C", "C", "C", "C", "Si", "Si", "Si", "Si", "Si", "Si", "Si", "Si", "Si", "C", "C", "C", "C", "C", "C", "C", "C", "C", "Si", "Si", "Si", "Si", "Si", "Si", "Si", "Si", "Si", "C", "C", "C", "C", "C", "C", "C", "C", "C", "Si", "Si", "Si", "Si", "Si", "Si", "Si", "Si", "Si", "C", "C", "C", "C", "C", "C", "C", "C", "C", "Si", "Si", "Si", "Si", "Si", "Si", "Si", "Si", "Si", "C", "C", "C", "C", "C", "C", "C", "C", "C", "Si", "Si", "Si", "Si", "Si", "Si", "Si", "Si", "Si", "Ti", "Ti", "Ti", "Ti", "Ti", "Ti", "Ti", "Ti", "Ti", "Al", "Al", "Al", "Al", "Al", "Al", "Al", "Al", "Al", "Al", "Ti", "Ti", "Ti", "Ti", "Ti", "Ti", "Ti", "Ti", "Ti", "Ti", "Al", "Al", "Al", "Al", "Al", "Al", "Al", "Al", "Al", "Al", "Ti", "Ti", "Ti", "Ti", "Ti", "Ti", "Ti", "Ti", "Ti", "Ti"], "cartesian_positions_angstrom": [[-5.145, 1.37, -14.113], [-13.371, 1.362, -14.118], [-2.395, 1.394, -14.093], [-2.27, 4.056, -14.097], [-5.039, 4.061, -14.096], [-13.463, -1.269, -14.096], [-7.885, 1.352, -14.114], [-10.629, 1.349, -14.114], [-7.844, -1.266, -14.084], [-10.654, -1.267, -14.084], [-12.274, -0.008, -11.957], [-6.188, -0.009, -11.95], [-9.232, 0.032, -11.953], [-1.456, 2.663, -11.896], [-3.155, -0.003, -11.887], [-4.512, 2.661, -11.854], [-0.094, -0.003, -11.849], [-7.658, 2.672, -11.793], [-10.789, 2.673, -11.791], [-9.228, -1.698, -10.487], [-7.62, 0.857, -10.486], [-10.838, 0.856, -10.487], [-12.318, -1.781, -10.411], [-6.138, 3.548, -10.41], [-1.544, 0.887, -10.395], [-4.605, 0.884, -10.402], [-3.068, 3.55, -10.394], [-0.008, 3.547, -10.404], [-10.761, -0.867, -9.774], [-7.697, -0.867, -9.774], [-6.145, 1.758, -9.766], [-13.836, -0.888, -9.753], [-4.62, -0.888, -9.752], [-12.311, 1.758, -9.768], [-3.065, 1.772, -9.748], [-1.546, 4.435, -9.749], [-9.228, 1.765, -9.729], [-10.764, -0.888, -7.884], [-7.694, -0.888, -7.883], [-12.303, 1.774, -7.883], [-6.156, 1.774, -7.882], [-4.614, -0.889, -7.874], [-13.844, -0.889, -7.874], [-3.076, 1.776, -7.871], [-1.537, 4.44, -7.872], [-9.229, 1.776, -7.791], [-6.158, -0.001, -7.244], [-12.3, -0.001, -7.244], [-13.839, 2.663, -7.243], [-4.619, 2.662, -7.242], [-10.759, 2.662, -7.235], [-3.077, -0.001, -7.238], [-7.7, 2.663, -7.235], [-1.536, 2.663, -7.238], [-9.23, 0.007, -7.231], [-12.305, 0.001, -5.35], [-9.229, -0.011, -5.338], [-10.776, 2.668, -5.34], [-6.154, 0.001, -5.35], [-7.683, 2.668, -5.341], [-3.077, -0.0, -5.348], [-4.614, 2.664, -5.35], [0.0, -0.0, -5.351], [-1.537, 2.664, -5.348], [0.003, 1.776, -4.72], [-10.768, -0.89, -4.714], [-12.306, 1.777, -4.717], [-7.691, -0.891, -4.714], [-9.229, 1.775, -4.723], [-4.617, 4.441, -4.719], [-6.153, 1.777, -4.717], [-1.538, 4.441, -4.718], [-3.076, 1.777, -4.718], [0.0, 1.776, -2.831], [-10.768, -0.888, -2.831], [-12.307, 1.776, -2.831], [-7.692, -0.888, -2.831], [-9.23, 1.776, -2.831], [-4.615, 4.441, -2.831], [-6.153, 1.776, -2.831], [-1.538, 4.441, -2.831], [-3.077, 1.776, -2.831], [-1.538, 0.888, -2.204], [-12.307, -1.776, -2.204], [0.0, 3.553, -2.204], [-9.23, -1.776, -2.204], [-10.768, 0.888, -2.204], [-6.153, 3.553, -2.204], [-7.692, 0.888, -2.204], [-3.077, 3.553, -2.204], [-4.615, 0.888, -2.204], [-1.538, 0.888, -0.317], [-12.307, -1.776, -0.317], [0.0, 3.553, -0.317], [-9.23, -1.776, -0.317], [-10.768, 0.888, -0.317], [-6.153, 3.553, -0.317], [-7.692, 0.888, -0.317], [-3.077, 3.553, -0.317], [-4.615, 0.888, -0.317], [-12.307, 0.0, 0.314], [-9.23, 0.0, 0.314], [-10.768, 2.664, 0.314], [-6.153, 0.0, 0.314], [-7.692, 2.664, 0.314], [-3.077, 0.0, 0.314], [-4.615, 2.664, 0.314], [0.0, 0.0, 0.314], [-1.538, 2.664, 0.314], [-12.307, 0.0, 2.206], [-9.23, 0.0, 2.206], [-10.768, 2.664, 2.206], [-6.153, 0.0, 2.206], [-7.692, 2.664, 2.206], [-3.077, 0.0, 2.206], [-4.615, 2.664, 2.206], [0.0, 0.0, 2.206], [-1.538, 2.664, 2.206], [-1.538, 0.888, 2.831], [-12.307, -1.776, 2.831], [0.0, 3.553, 2.831], [-9.23, -1.776, 2.831], [-10.768, 0.888, 2.831], [-6.153, 3.553, 2.831], [-7.692, 0.888, 2.831], [-3.077, 3.553, 2.831], [-4.615, 0.888, 2.831], [-1.538, 0.888, 4.724], [-12.307, -1.777, 4.724], [-0.0, 3.552, 4.721], [-9.23, -1.777, 4.722], [-10.769, 0.887, 4.72], [-6.153, 3.553, 4.72], [-7.692, 0.888, 4.72], [-3.076, 3.552, 4.72], [-4.615, 0.888, 4.722], [0.0, 1.778, 5.352], [-10.768, -0.888, 5.349], [-12.307, 1.774, 5.347], [-7.692, -0.888, 5.345], [-9.231, 1.775, 5.345], [-4.614, 4.439, 5.344], [-6.154, 1.777, 5.345], [-1.538, 4.439, 5.347], [-3.077, 1.777, 5.349], [-1.538, 4.438, 7.239], [-12.309, 1.773, 7.24], [-4.613, 4.439, 7.235], [-9.235, 1.774, 7.236], [-7.689, -0.888, 7.237], [-6.157, 1.777, 7.237], [-3.079, 1.779, 7.244], [-13.846, -0.885, 7.25], [-10.768, -0.886, 7.244], [-13.846, 2.664, 7.865], [-3.074, -0.0, 7.862], [-10.774, 2.664, 7.863], [-6.148, -0.0, 7.863], [-7.7, 2.664, 7.864], [-9.224, -0.0, 7.873], [-4.622, 2.665, 7.873], [-12.305, 0.0, 7.886], [-1.542, 2.665, 7.886], [-0.003, 5.33, 9.751], [-3.068, -0.001, 9.746], [-10.782, 2.664, 9.748], [-6.135, -0.002, 9.751], [-7.715, 2.662, 9.753], [-9.211, -0.001, 9.768], [-12.299, 0.001, 9.79], [-4.638, 2.663, 9.768], [-1.55, 2.665, 9.79], [-13.847, -0.904, 10.407], [-9.259, 1.782, 10.385], [-1.533, 4.46, 10.395], [-12.318, 1.796, 10.395], [-4.591, 4.447, 10.384], [-7.658, -0.895, 10.381], [-6.192, 1.768, 10.381], [-3.108, 1.76, 10.393], [-10.74, -0.903, 10.394], [-1.611, 2.663, 12.247], [-12.239, -0.0, 12.249], [-4.755, 2.669, 12.265], [-9.094, 0.005, 12.271], [-7.82, 2.671, 12.304], [-6.03, 0.006, 12.309], [-10.849, 2.669, 12.361], [-3.004, 0.004, 12.364], [-0.005, 0.005, 12.386], [-6.97, 1.299, 14.537], [-6.892, 3.964, 14.537], [-9.674, -1.374, 14.549], [-4.189, 1.29, 14.548], [-12.46, -1.377, 14.572], [-1.403, 1.287, 14.572], [-9.735, 1.319, 14.557], [-4.129, 3.983, 14.556], [-1.384, 4.004, 14.582], [-12.483, 1.34, 14.582], [-0.016, 2.642, 16.71], [-2.739, 2.642, 16.7], [-5.48, 2.642, 16.664], [-8.244, 2.643, 16.658], [-11.038, 2.646, 16.654], [-0.009, 5.31, 16.659], [-2.825, -0.02, 16.65], [-5.622, -0.022, 16.657], [-8.394, -0.023, 16.666], [-11.139, -0.022, 16.698], [-12.47, -1.357, 18.771], [-1.398, 1.304, 18.772], [-4.169, 1.304, 18.762], [-6.934, 1.306, 18.758], [-9.699, 1.309, 18.762], [-12.47, 1.313, 18.771], [-1.399, 3.981, 18.771], [-4.171, 3.983, 18.76], [-6.934, 3.981, 18.756], [-9.7, -1.353, 18.762], [-0.093, 2.64, 20.859], [-2.835, 2.642, 20.824], [-5.554, 2.648, 20.818], [-8.267, 2.642, 20.819], [-11.003, 2.64, 20.85], [0.073, 5.305, 20.868], [-2.725, -0.023, 20.89], [-5.547, -0.019, 20.885], [-8.372, -0.024, 20.89], [-11.17, -0.025, 20.874]]}}, {"contact_face": "(001)", "contact_strains_percent": [-4.2, -5.2], "area_angstrom2": 57.4, "formula": "C63Al24Si63Ti30", "electron_barrier_eV": 0.67, "hole_barrier_eV": 2.24, "interface_energy_J_per_m2": 0.71, "rough_electron_barrier_at_the_opposite_face_eV": 0.27, "k_mesh": [6, 4, 1], "largest_force_eV_per_angstrom": 0.104, "relaxation_settled": true, "thickest_mixed_layer_angstrom": 0.0, "contact_atoms": 54, "contact_atoms_over_3.6_angstrom_from_the_semiconductors": 40, "structure_from_the_learned_potential": {"lattice_angstrom": [[0.0, 5.329, 0.0], [-10.768, -2.664, 0.0], [-0.67, -0.039, 37.31]], "species": ["Al", "Al", "Al", "Al", "Al", "Al", "Al", "Al", "Ti", "Ti", "Ti", "Ti", "Ti", "Ti", "Ti", "C", "C", "C", "C", "C", "C", "C", "Si", "Si", "Si", "Si", "Si", "Si", "Si", "C", "C", "C", "C", "C", "C", "C", "Si", "Si", "Si", "Si", "Si", "Si", "Si", "C", "C", "C", "C", "C", "C", "C", "Si", "Si", "Si", "Si", "Si", "Si", "Si", "C", "C", "C", "C", "C", "C", "C", "Si", "Si", "Si", "Si", "Si", "Si", "Si", "C", "C", "C", "C", "C", "C", "C", "Si", "Si", "Si", "Si", "Si", "Si", "Si", "C", "C", "C", "C", "C", "C", "C", "Si", "Si", "Si", "Si", "Si", "Si", "Si", "C", "C", "C", "C", "C", "C", "C", "Si", "Si", "Si", "Si", "Si", "Si", "Si", "C", "C", "C", "C", "C", "C", "C", "Si", "Si", "Si", "Si", "Si", "Si", "Si", "C", "C", "C", "C", "C", "C", "C", "Si", "Si", "Si", "Si", "Si", "Si", "Si", "Ti", "Ti", "Ti", "Ti", "Ti", "Ti", "Ti", "Al", "Al", "Al", "Al", "Al", "Al", "Al", "Al", "Ti", "Ti", "Ti", "Ti", "Ti", "Ti", "Ti", "Ti", "Al", "Al", "Al", "Al", "Al", "Al", "Al", "Al", "Ti", "Ti", "Ti", "Ti", "Ti", "Ti", "Ti", "Ti"], "cartesian_positions_angstrom": [[-8.323, 1.351, -14.172], [-5.598, -1.317, -14.168], [-8.264, -1.29, -14.168], [-5.655, 1.378, -14.16], [-0.223, 3.992, -14.144], [-2.92, 3.991, -14.138], [-0.199, 1.373, -14.137], [-2.939, 1.37, -14.13], [-1.547, 2.654, -12.002], [-4.518, 2.656, -11.99], [-9.339, -0.006, -11.98], [-7.565, 2.667, -11.925], [-6.26, 0.006, -11.897], [-10.723, -2.652, -11.821], [-3.105, 0.013, -11.807], [-1.538, 0.885, -10.412], [-4.618, 0.887, -10.412], [-9.228, -1.775, -10.412], [-7.693, 0.891, -10.406], [-6.151, 3.556, -10.403], [-10.768, 0.888, -10.396], [-3.076, 3.551, -10.394], [-6.141, 1.78, -9.741], [-7.705, -0.886, -9.742], [-9.215, 1.771, -9.739], [-0.005, 1.786, -9.736], [-4.626, -0.896, -9.736], [-3.073, 1.787, -9.735], [-1.536, 4.427, -9.732], [-6.153, 1.776, -7.871], [-7.694, -0.888, -7.871], [-9.23, 1.777, -7.869], [-10.77, -0.89, -7.868], [-3.077, 1.774, -7.867], [-4.617, -0.888, -7.868], [-1.539, 4.441, -7.866], [-7.692, 2.664, -7.229], [-9.23, -0.0, -7.228], [-6.156, -0.0, -7.228], [-10.768, -2.665, -7.228], [-3.078, -0.001, -7.227], [-4.616, 2.664, -7.226], [-1.539, 2.663, -7.226], [-9.231, -0.0, -5.349], [-6.155, -0.0, -5.349], [-7.693, 2.664, -5.349], [-3.078, -0.0, -5.348], [-4.616, 2.664, -5.348], [-0.001, -0.0, -5.349], [-1.539, 2.664, -5.348], [-0.0, 1.776, -4.714], [-7.692, -0.889, -4.714], [-9.231, 1.776, -4.714], [-4.616, -0.889, -4.714], [-6.154, 1.776, -4.714], [-1.539, 4.441, -4.714], [-3.077, 1.776, -4.713], [0.0, 1.776, -2.831], [-7.692, -0.888, -2.831], [-9.23, 1.776, -2.831], [-4.615, -0.888, -2.831], [-6.153, 1.776, -2.831], [-1.538, 4.441, -2.831], [-3.077, 1.776, -2.831], [-1.538, 0.888, -2.204], [-9.23, -1.776, -2.204], [0.0, 3.553, -2.204], [-6.153, 3.553, -2.204], [-7.692, 0.888, -2.204], [-3.077, 3.553, -2.204], [-4.615, 0.888, -2.204], [-1.538, 0.888, -0.317], [-9.23, -1.776, -0.317], [0.0, 3.553, -0.317], [-6.153, 3.553, -0.317], [-7.692, 0.888, -0.317], [-3.077, 3.553, -0.317], [-4.615, 0.888, -0.317], [-9.23, 0.0, 0.314], [-6.153, 0.0, 0.314], [-7.692, 2.664, 0.314], [-3.077, 0.0, 0.314], [-4.615, 2.664, 0.314], [0.0, 0.0, 0.314], [-1.538, 2.664, 0.314], [-9.23, 0.0, 2.206], [-6.153, 0.0, 2.206], [-7.692, 2.664, 2.206], [-3.077, 0.0, 2.206], [-4.615, 2.664, 2.206], [0.0, 0.0, 2.206], [-1.538, 2.664, 2.206], [-1.538, 0.888, 2.831], [-9.23, -1.776, 2.831], [0.0, 3.553, 2.831], [-6.153, 3.553, 2.831], [-7.692, 0.888, 2.831], [-3.077, 3.553, 2.831], [-4.615, 0.888, 2.831], [-1.536, 0.888, 4.726], [-9.229, -1.777, 4.727], [-0.001, 3.552, 4.725], [-6.153, 3.553, 4.727], [-7.691, 0.887, 4.725], [-3.078, 3.552, 4.726], [-4.615, 0.888, 4.725], [0.001, 1.777, 5.345], [-7.691, -0.888, 5.345], [-9.23, 1.775, 5.342], [-4.616, -0.888, 5.345], [-6.153, 1.775, 5.342], [-1.539, 4.441, 5.343], [-3.076, 1.775, 5.342], [-9.228, 1.774, 7.243], [-3.077, 1.775, 7.244], [-6.153, 1.775, 7.243], [-1.535, 4.44, 7.244], [-10.77, -0.888, 7.246], [-4.612, -0.888, 7.247], [-7.691, -0.887, 7.248], [-7.691, 2.665, 7.856], [-4.617, 2.664, 7.857], [-10.764, 2.664, 7.857], [-1.542, 2.664, 7.861], [-3.072, -0.001, 7.863], [-9.232, -0.001, 7.867], [-6.15, -0.0, 7.868], [-10.761, 2.664, 9.765], [-7.693, 2.668, 9.763], [-4.626, 2.666, 9.765], [-1.555, 2.663, 9.77], [-3.066, -0.002, 9.772], [-9.242, 0.001, 9.776], [-6.151, 0.001, 9.777], [-9.221, 1.783, 10.363], [-3.1, 1.774, 10.364], [-6.162, 1.786, 10.364], [-1.517, 4.437, 10.364], [-0.024, 1.769, 10.369], [-4.598, -0.895, 10.371], [-7.698, -0.893, 10.372], [-6.101, -0.004, 12.241], [-9.317, -0.003, 12.253], [-2.925, 0.0, 12.299], [-1.69, 2.668, 12.312], [-10.639, 2.673, 12.352], [-4.711, 2.676, 12.366], [-7.671, 2.678, 12.381], [-0.926, 1.297, 14.567], [-0.88, 3.98, 14.57], [-3.563, 3.958, 14.574], [-3.604, 1.325, 14.578], [-6.272, -1.372, 14.58], [-8.993, -1.373, 14.579], [-6.284, 1.347, 14.586], [-8.971, 1.345, 14.587], [-10.292, -0.019, 16.729], [-2.2, 2.644, 16.716], [-4.903, 2.646, 16.701], [-7.631, 2.648, 16.694], [-10.357, 2.645, 16.707], [-2.284, -0.021, 16.723], [-4.956, -0.019, 16.733], [-7.623, -0.017, 16.727], [-8.973, -1.351, 18.858], [-0.899, 1.315, 18.868], [-3.586, 1.319, 18.87], [-6.277, 1.321, 18.859], [-8.974, 1.317, 18.858], [-0.898, 3.974, 18.869], [-3.585, 3.971, 18.87], [-6.277, -1.355, 18.859], [-10.286, -0.021, 21.024], [-2.239, 2.641, 21.047], [-4.961, 2.644, 21.032], [-7.668, 2.647, 20.997], [-10.351, 2.644, 20.99], [-2.245, -0.023, 21.01], [-4.904, -0.021, 20.996], [-7.582, -0.017, 20.991]]}, "structure_relaxed_in_r2scan": {"lattice_angstrom": [[0.0, 5.329, 0.0], [-10.768, -2.664, 0.0], [-0.691, -0.047, 37.188]], "species": ["Al", "Al", "Al", "Al", "Al", "Al", "Al", "Al", "Ti", "Ti", "Ti", "Ti", "Ti", "Ti", "Ti", "C", "C", "C", "C", "C", "C", "C", "Si", "Si", "Si", "Si", "Si", "Si", "Si", "C", "C", "C", "C", "C", "C", "C", "Si", "Si", "Si", "Si", "Si", "Si", "Si", "C", "C", "C", "C", "C", "C", "C", "Si", "Si", "Si", "Si", "Si", "Si", "Si", "C", "C", "C", "C", "C", "C", "C", "Si", "Si", "Si", "Si", "Si", "Si", "Si", "C", "C", "C", "C", "C", "C", "C", "Si", "Si", "Si", "Si", "Si", "Si", "Si", "C", "C", "C", "C", "C", "C", "C", "Si", "Si", "Si", "Si", "Si", "Si", "Si", "C", "C", "C", "C", "C", "C", "C", "Si", "Si", "Si", "Si", "Si", "Si", "Si", "C", "C", "C", "C", "C", "C", "C", "Si", "Si", "Si", "Si", "Si", "Si", "Si", "C", "C", "C", "C", "C", "C", "C", "Si", "Si", "Si", "Si", "Si", "Si", "Si", "Ti", "Ti", "Ti", "Ti", "Ti", "Ti", "Ti", "Al", "Al", "Al", "Al", "Al", "Al", "Al", "Al", "Ti", "Ti", "Ti", "Ti", "Ti", "Ti", "Ti", "Ti", "Al", "Al", "Al", "Al", "Al", "Al", "Al", "Al", "Ti", "Ti", "Ti", "Ti", "Ti", "Ti", "Ti", "Ti"], "cartesian_positions_angstrom": [[-8.316, 1.364, -14.096], [-5.56, -1.303, -14.096], [-8.245, -1.277, -14.082], [-5.631, 1.385, -14.083], [-0.219, 4.002, -14.104], [-2.888, 4.0, -14.104], [-0.193, 1.388, -14.079], [-2.918, 1.387, -14.08], [-1.544, 2.664, -11.928], [-4.546, 2.666, -11.909], [-9.308, 0.002, -11.905], [-7.6, 2.666, -11.855], [-6.248, 0.003, -11.849], [-10.727, -2.657, -11.803], [-3.117, 0.008, -11.802], [-1.54, 0.89, -10.39], [-4.621, 0.89, -10.387], [-9.228, -1.774, -10.387], [-7.7, 0.888, -10.388], [-6.149, 3.553, -10.388], [-10.773, 0.883, -10.393], [-3.076, 3.548, -10.393], [-6.147, 1.777, -9.748], [-7.702, -0.888, -9.748], [-9.226, 1.77, -9.752], [-0.007, 1.781, -9.746], [-4.623, -0.895, -9.752], [-3.075, 1.782, -9.746], [-1.54, 4.43, -9.756], [-6.156, 1.775, -7.868], [-7.692, -0.89, -7.868], [-9.232, 1.774, -7.871], [-10.77, -0.89, -7.867], [-3.078, 1.775, -7.867], [-4.616, -0.89, -7.871], [-1.54, 4.44, -7.873], [-7.693, 2.663, -7.237], [-9.231, -0.002, -7.236], [-6.154, -0.002, -7.237], [-10.77, -2.666, -7.238], [-3.078, -0.002, -7.238], [-4.617, 2.663, -7.236], [-1.539, 2.664, -7.236], [-9.23, -0.0, -5.347], [-6.154, -0.001, -5.347], [-7.693, 2.663, -5.347], [-3.077, -0.001, -5.348], [-4.616, 2.664, -5.346], [-0.001, -0.001, -5.348], [-1.539, 2.664, -5.346], [-0.0, 1.776, -4.717], [-7.692, -0.889, -4.716], [-9.231, 1.776, -4.716], [-4.616, -0.889, -4.716], [-6.154, 1.775, -4.716], [-1.539, 4.44, -4.716], [-3.078, 1.776, -4.717], [0.0, 1.776, -2.831], [-7.692, -0.888, -2.831], [-9.23, 1.776, -2.831], [-4.615, -0.888, -2.831], [-6.153, 1.776, -2.831], [-1.538, 4.441, -2.831], [-3.077, 1.776, -2.831], [-1.538, 0.888, -2.204], [-9.23, -1.776, -2.204], [0.0, 3.553, -2.204], [-6.153, 3.553, -2.204], [-7.692, 0.888, -2.204], [-3.077, 3.553, -2.204], [-4.615, 0.888, -2.204], [-1.538, 0.888, -0.317], [-9.23, -1.776, -0.317], [0.0, 3.553, -0.317], [-6.153, 3.553, -0.317], [-7.692, 0.888, -0.317], [-3.077, 3.553, -0.317], [-4.615, 0.888, -0.317], [-9.23, 0.0, 0.314], [-6.153, 0.0, 0.314], [-7.692, 2.664, 0.314], [-3.077, 0.0, 0.314], [-4.615, 2.664, 0.314], [0.0, 0.0, 0.314], [-1.538, 2.664, 0.314], [-9.23, 0.0, 2.206], [-6.153, 0.0, 2.206], [-7.692, 2.664, 2.206], [-3.077, 0.0, 2.206], [-4.615, 2.664, 2.206], [0.0, 0.0, 2.206], [-1.538, 2.664, 2.206], [-1.538, 0.888, 2.831], [-9.23, -1.776, 2.831], [0.0, 3.553, 2.831], [-6.153, 3.553, 2.831], [-7.692, 0.888, 2.831], [-3.077, 3.553, 2.831], [-4.615, 0.888, 2.831], [-1.538, 0.888, 4.719], [-9.229, -1.776, 4.722], [0.001, 3.552, 4.719], [-6.153, 3.553, 4.722], [-7.691, 0.888, 4.719], [-3.076, 3.553, 4.72], [-4.615, 0.888, 4.719], [0.001, 1.777, 5.347], [-7.69, -0.887, 5.35], [-9.228, 1.775, 5.346], [-4.614, -0.887, 5.349], [-6.153, 1.775, 5.346], [-1.537, 4.441, 5.345], [-3.077, 1.776, 5.345], [-9.227, 1.774, 7.236], [-3.078, 1.776, 7.234], [-6.153, 1.774, 7.237], [-1.534, 4.441, 7.235], [-10.768, -0.886, 7.239], [-4.613, -0.885, 7.242], [-7.69, -0.884, 7.246], [-7.689, 2.666, 7.864], [-4.617, 2.665, 7.861], [-10.762, 2.665, 7.861], [-1.542, 2.665, 7.866], [-3.07, 0.001, 7.87], [-9.231, 0.0, 7.88], [-6.15, 0.001, 7.884], [-10.752, 2.664, 9.747], [-7.688, 2.666, 9.748], [-4.623, 2.664, 9.746], [-1.553, 2.664, 9.754], [-3.058, 0.0, 9.761], [-9.237, -0.0, 9.779], [-6.146, 0.0, 9.786], [-9.214, 1.788, 10.385], [-3.1, 1.78, 10.38], [-6.158, 1.793, 10.389], [-1.507, 4.439, 10.377], [-0.029, 1.767, 10.387], [-4.585, -0.9, 10.392], [-7.696, -0.9, 10.41], [-6.086, -0.003, 12.251], [-9.336, 0.004, 12.26], [-2.933, 0.002, 12.277], [-1.668, 2.675, 12.289], [-10.668, 2.666, 12.327], [-4.69, 2.675, 12.346], [-7.674, 2.672, 12.369], [-0.931, 1.296, 14.541], [-0.874, 3.975, 14.546], [-3.57, 3.96, 14.547], [-3.624, 1.317, 14.551], [-6.278, -1.377, 14.572], [-8.991, -1.376, 14.566], [-6.296, 1.343, 14.582], [-8.965, 1.338, 14.576], [-10.264, -0.022, 16.713], [-2.176, 2.644, 16.687], [-4.896, 2.647, 16.679], [-7.642, 2.646, 16.68], [-10.379, 2.645, 16.68], [-2.315, -0.02, 16.692], [-4.981, -0.02, 16.727], [-7.621, -0.022, 16.743], [-8.979, -1.353, 18.837], [-0.9, 1.318, 18.825], [-3.59, 1.321, 18.826], [-6.284, 1.319, 18.839], [-8.979, 1.314, 18.837], [-0.902, 3.972, 18.826], [-3.591, 3.968, 18.826], [-6.284, -1.359, 18.838], [-10.258, -0.019, 21.002], [-2.241, 2.645, 21.007], [-4.998, 2.643, 21.001], [-7.722, 2.644, 20.979], [-10.39, 2.645, 20.938], [-2.251, -0.021, 20.914], [-4.88, -0.023, 20.934], [-7.544, -0.022, 20.976]]}}], "notes_on_the_results": {"notes": ["the search could add or remove atoms at the chemical potentials given, as if from a reservoir, and the interface energy includes what that gained; had the two crystals been their only source, with pure elements left over, the same cells would give 1.08 J/m², or less if those elements reacted in turn"]}, "run_times": ["structure search with the learned potential PET-MAD, 5 runs (76 to 230 atoms): 309 to 791 s each on 16 vCPUs (Intel Xeon).", "r²SCAN relaxation in our DFT code, 2 runs (180 to 230 atoms): 194 to 1,103 s each on 16 vCPUs (AMD EPYC).", "r²SCAN single point in our DFT code (230 atoms): 1,404 s on 16 vCPUs (AMD EPYC).", "r²SCAN single point in our DFT code (180 atoms): 161 s on 16 vCPUs (AMD EPYC)."]}